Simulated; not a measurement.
{"material": "amorphous SiO₂/largely crystalline HfO₂ with an oxide layer of 50% Ge and 50% Lu, at 10.9×10¹⁴ cations/cm²", "family": "thinner and thicker dipole layers between amorphous silica and largely crystalline hafnia", "design": {"dopant": "Ge", "codopant": "Lu", "share": 50, "cations": 12}, "added_cations_1e14_per_cm2": {"Ge": 5.44, "Lu": 5.44}, "method": "Learned potentials made this structure. NEP89 quenched the two films, and PET-MAD relaxed them, and then, with every mass set to 25 u, melted the middle of the stack at 5000 K, held it at 3200 K for 4.5 ps, cooled it to 1400 K in 9 ps and then to 100 K, and relaxed it. r²SCAN at 500 eV (PAW, Γ point, dipole correction) then relaxed it for up to 12 steps, towards 0.12 eV/Å. Atoms tagged 0 stayed where the potentials put them, and those tagged 2 moved as one body. The undoped stacks' and crystalline oxides' values were calculated beforehand in the DFT code, with the same PAW files. A threshold shift is the vacuum step of a blank, which is the same stack with a layer of HfO₂, less this stack's. The blank's layer has as many cations as this one. What HSE06 adds to the blank is taken from a blank with eight. No cell was tested for whether bonds still join the silica to the hafnia.", "check_against_measurements": "At this dose the method failed its check. With La, Al and Y, mean shifts from the blank were 0.37 V off, where predicting no shift gives 0.29, though the three came out in the measured order. From the stack with no layer, which wasn't the check's zero, they were 0.20 V off. The measured values were interpolated or scaled from other doses, and the other elements and quantities are unchecked at this one. No measured shift was compared for Ge. No measured shift was compared for Lu.", "limits": "There is no silicon channel, gate metal or fixed charge, and the layer was put at the interface by hand. The potentials have no explicit long-range electrostatics. PET-MAD's energies favour large dipoles more than r²SCAN's do, so it probably exaggerates differences between layers. The slab's free faces can set its gap. The melt's height is fixed by an assumed volume for each oxide, which the added thickness mostly repeats.", "note": "This is one small glass. Its step scatters from glass to glass by 0.6 to 1.2 V, depending on the layer, so only the mean of many is a prediction. A state's shares are as the DFT code divides it among the atoms, and another division would give other shares.", "zero_of_the_shifts": "The blank only adds HfO₂ to HfO₂, which should shift nothing, yet its vacuum step lies 0.41 ± 0.05 V from that of the stack with no layer, for an unknown cause. So the zero of these shifts is unsure by about that much, and those from the blank were mostly more negative than the measured ones. This layer's mean shift is negative from the blank and positive from the stack with no layer, so the calculation doesn't show which way it moves a threshold.", "threshold_shift_of_all_cells_V": {"mean": -0.181, "standard_error": 0.082, "cells": 127, "mean_from_the_stack_with_no_layer": 0.219}, "r2SCAN": {"vacuum_step_hafnia_less_silica_eV": -0.019, "slab_gap_eV": 3.33, "highest_filled_state_shares": {"O": 0.95, "Si": 0.0, "Hf": 0.04, "Ge": 0.0, "Lu": 0.01}, "lowest_empty_state_shares": {"O": 0.59, "Si": 0.05, "Hf": 0.07, "Ge": 0.15, "Lu": 0.14}, "threshold_shift_V": -0.074, "largest_force_left_eV_per_angstrom": 0.722, "dopants": {"Ge": {"effective_coordination_number": 4.54, "oxygen_bond_angstrom": 1.816, "share_of_its_oxygens_on_Si": 0.0, "share_of_its_oxygens_on_Hf": 0.88}, "Lu": {"effective_coordination_number": 5.17, "oxygen_bond_angstrom": 2.189, "share_of_its_oxygens_on_Si": 0.07, "share_of_its_oxygens_on_Hf": 0.89}}, "Si_O_Si_bridges": 47, "oxygens_on_one_Si": 2, "O_O_bonds": 0}, "HSE06_on_that_structure": {"vacuum_step_hafnia_less_silica_eV": -0.004, "slab_gap_eV": 4.331}, "structure_from_the_learned_potentials": {"cell_angstrom": [10.5, 10.5, 30.0], "elements": "O O O O Si O O Si O O O Si O O Si O O Si O O O O O O O O O O Si O Si O Si O O Si O Si O O O O Si O Si O O Si O O Si Si Si O O Si O O O O O Si Si O Si Si O Si Si Si O O O O O O O O O O O Hf Hf O Hf Hf O O O O O O O O O O O O O Hf O Hf O Hf O O O Hf O O O O Hf O O O O O Hf O Hf O Hf Hf Hf Hf Hf Hf Hf Hf O O O Hf Hf O O Hf O O O Hf O Hf O O O Ge O O Lu O Ge O O Ge Lu O Lu Ge O Ge O O Ge O Lu O O O O Lu O O O Lu O", "tags": "101111010100111100110011010010011000100010010101010101110000000101001001112111112221212111222121222222121211122211112212112111112122122222221112111111111111111111111111111111111", "positions_angstrom": [[1.179, 2.051, 9.55], [8.316, 8.392, 5.242], [5.645, 1.324, 12.582], [1.952, 0.836, 11.693], [1.568, 2.334, 11.093], [8.907, 4.738, 12.063], [6.318, 6.711, 5.063], [4.184, 3.519, 10.15], [1.421, 1.264, 5.317], [6.247, 0.976, 10.061], [6.534, 1.057, 5.742], [5.37, 5.598, 5.755], [3.91, 10.084, 9.917], [4.149, 4.921, 9.333], [9.052, 8.884, 11.292], [0.196, 2.834, 11.811], [9.181, 1.003, 5.384], [1.27, 0.757, 8.614], [7.67, 9.25, 12.047], [7.994, 2.322, 11.541], [0.269, 9.429, 5.518], [5.67, 9.144, 5.55], [9.569, 7.423, 11.894], [3.492, 7.454, 9.096], [2.613, 5.385, 7.358], [7.094, 6.723, 11.928], [7.86, 4.992, 7.92], [8.038, 2.604, 7.1], [6.37, 8.2, 12.196], [3.978, 0.631, 5.518], [2.709, 4.539, 5.974], [8.92, 6.141, 9.868], [3.815, 8.513, 10.317], [3.137, 3.019, 6.271], [5.168, 0.045, 7.816], [8.206, 8.943, 8.142], [1.186, 9.91, 9.483], [0.126, 0.5, 5.901], [1.202, 4.577, 5.382], [2.591, 0.856, 7.687], [2.836, 3.353, 11.121], [9.595, 8.329, 7.564], [6.825, 8.054, 5.825], [5.199, 8.129, 11.024], [2.78, 1.459, 6.186], [4.156, 2.188, 9.195], [8.992, 4.563, 5.58], [8.56, 6.192, 11.466], [10.44, 6.802, 5.59], [7.996, 8.618, 16.184], [10.389, 5.257, 6.062], [1.435, 9.928, 11.07], [3.793, 6.082, 8.199], [10.459, 9.671, 11.76], [9.401, 3.63, 9.689], [6.382, 1.997, 11.36], [3.939, 5.173, 5.086], [8.042, 10.459, 7.577], [7.034, 8.044, 7.454], [0.086, 0.824, 7.513], [4.993, 6.322, 7.156], [9.786, 8.22, 5.948], [7.77, 4.099, 6.57], [8.573, 8.977, 9.738], [9.235, 4.966, 8.789], [4.875, 0.722, 9.238], [6.305, 4.276, 5.912], [5.329, 0.082, 6.192], [9.226, 3.34, 11.282], [7.97, 1.132, 6.465], [10.423, 5.112, 7.697], [2.456, 8.66, 11.411], [7.168, 0.218, 20.659], [7.191, 7.079, 21.082], [5.723, 7.048, 24.882], [2.067, 5.657, 18.9], [7.041, 3.529, 21.092], [5.018, 2.323, 15.647], [4.624, 10.405, 21.262], [10.135, 8.541, 19.287], [8.486, 1.796, 23.12], [1.766, 8.793, 24.509], [4.352, 0.044, 23.409], [5.586, 3.404, 10.967], [9.6, 3.546, 23.409], [6.042, 5.354, 20.905], [5.764, 5.291, 22.926], [1.947, 3.711, 20.999], [4.621, 7.17, 21.216], [5.802, 7.065, 17.041], [8.165, 7.042, 24.935], [2.914, 0.044, 24.933], [3.237, 5.295, 23.121], [7.213, 5.42, 19.186], [0.473, 7.046, 24.881], [4.587, 3.546, 21.2], [5.723, 3.544, 24.884], [0.516, 8.792, 22.924], [2.914, 3.544, 24.937], [1.765, 5.294, 24.509], [8.165, 0.043, 24.933], [7.018, 8.793, 24.51], [7.53, 4.175, 16.715], [1.766, 1.792, 24.509], [9.266, 6.605, 17.272], [0.514, 5.295, 22.922], [6.645, 2.476, 18.688], [8.733, 6.984, 19.599], [9.882, 7.01, 21.296], [3.237, 1.795, 23.12], [8.488, 8.793, 23.12], [8.485, 5.295, 23.119], [8.851, 10.482, 15.81], [7.53, 0.247, 17.48], [2.758, 10.383, 17.833], [8.996, 2.076, 16.194], [8.164, 3.546, 24.936], [5.764, 1.786, 22.927], [6.289, 8.869, 17.392], [0.513, 1.785, 22.925], [6.957, 2.096, 16.692], [10.37, 0.109, 17.096], [7.016, 1.792, 24.511], [6.137, 8.926, 20.801], [0.904, 8.798, 20.816], [0.644, 5.216, 20.838], [3.297, 3.479, 19.526], [0.418, 2.054, 17.232], [4.351, 3.545, 23.413], [5.862, 1.824, 20.699], [2.914, 7.044, 24.934], [5.765, 8.792, 22.926], [10.001, 10.433, 21.203], [9.602, 0.045, 23.408], [7.017, 5.294, 24.511], [3.237, 8.794, 23.119], [0.474, 3.546, 24.878], [4.352, 7.046, 23.41], [5.724, 0.045, 24.882], [0.473, 0.044, 24.881], [9.84, 3.568, 21.303], [1.77, 5.914, 16.806], [4.835, 9.692, 16.22], [9.602, 7.045, 23.407], [1.912, 6.825, 21.206], [4.144, 1.583, 19.513], [8.733, 5.968, 14.881], [3.239, 6.811, 20.007], [2.062, 2.138, 16.011], [9.801, 8.992, 14.61], [8.474, 3.575, 19.582], [4.115, 3.747, 17.658], [3.127, 9.27, 16.545], [2.855, 7.558, 16.895], [0.654, 6.991, 15.4], [3.486, 3.108, 16.132], [8.894, 10.366, 19.262], [5.659, 8.684, 13.523], [0.697, 1.846, 20.725], [9.04, 5.013, 16.366], [2.911, 4.769, 15.679], [9.3, 7.497, 15.628], [9.695, 1.884, 19.037], [4.487, 5.494, 19.474], [3.5, 10.29, 19.522], [9.807, 5.257, 19.347], [5.305, 0.157, 14.238], [2.452, 9.514, 14.925], [7.122, 0.748, 15.04], [5.071, 9.357, 19.047], [1.978, 0.079, 20.48], [1.151, 8.387, 13.868], [2.738, 8.469, 19.627], [1.666, 2.558, 18.736], [7.48, 8.574, 19.093], [5.775, 5.176, 17.645], [0.099, 4.275, 16.695]]}, "structure_after_r2SCAN": {"cell_angstrom": [10.5, 10.5, 30.0], "elements": "O O O O Si O O Si O O O Si O O Si O O Si O O O O O O O O O O Si O Si O Si O O Si O Si O O O O Si O Si O O Si O O Si Si Si O O Si O O O O O Si Si O Si Si O Si Si Si O O O O O O O O O O O Hf Hf O Hf Hf O O O O O O O O O O O O O Hf O Hf O Hf O O O Hf O O O O Hf O O O O O Hf O Hf O Hf Hf Hf Hf Hf Hf Hf Hf O O O Hf Hf O O Hf O O O Hf O Hf O O O Ge O O Lu O Ge O O Ge Lu O Lu Ge O Ge O O Ge O Lu O O O O Lu O O O Lu O", "tags": "101111010100111100110011010010011000100010010101010101110000000101001001112111112221212111222121222222121211122211112212112111112122122222221112111111111111111111111111111111111", "positions_angstrom": [[1.18, 2.033, 9.57], [8.316, 8.392, 5.242], [6.017, 1.206, 12.764], [1.866, 0.797, 11.741], [1.568, 2.297, 11.119], [8.925, 4.767, 12.035], [6.318, 6.711, 5.063], [4.209, 3.492, 10.166], [1.421, 1.264, 5.317], [6.258, 0.948, 10.12], [6.534, 1.057, 5.742], [5.37, 5.598, 5.755], [3.937, 10.081, 9.939], [4.176, 4.906, 9.34], [8.912, 8.868, 11.282], [0.226, 2.866, 11.842], [9.181, 1.003, 5.384], [1.27, 0.757, 8.614], [7.492, 9.178, 12.042], [8.059, 2.331, 11.491], [0.269, 9.429, 5.518], [5.67, 9.144, 5.55], [9.44, 7.454, 11.895], [3.439, 7.453, 9.073], [2.613, 5.385, 7.358], [7.021, 6.599, 11.758], [7.86, 4.992, 7.92], [8.038, 2.604, 7.1], [6.279, 8.008, 12.15], [3.978, 0.631, 5.518], [2.709, 4.539, 5.974], [8.978, 6.166, 9.822], [3.724, 8.521, 10.304], [3.137, 3.019, 6.271], [5.168, 0.045, 7.816], [8.206, 8.943, 8.142], [1.252, 9.905, 9.486], [0.126, 0.5, 5.901], [1.202, 4.577, 5.382], [2.591, 0.856, 7.687], [2.846, 3.306, 11.11], [9.595, 8.329, 7.564], [6.825, 8.054, 5.825], [5.032, 8.023, 11.08], [2.78, 1.459, 6.186], [4.213, 2.184, 9.179], [8.992, 4.563, 5.58], [8.555, 6.197, 11.391], [10.44, 6.802, 5.59], [9.515, 7.958, 16.128], [10.389, 5.257, 6.062], [1.283, 9.906, 11.11], [3.793, 6.082, 8.199], [10.204, 9.823, 11.539], [9.445, 3.647, 9.686], [6.457, 1.95, 11.436], [3.939, 5.173, 5.086], [8.042, 10.459, 7.577], [7.034, 8.044, 7.454], [0.086, 0.824, 7.513], [4.993, 6.322, 7.156], [9.786, 8.22, 5.948], [7.77, 4.099, 6.57], [8.4, 8.937, 9.738], [9.235, 4.966, 8.789], [4.908, 0.709, 9.257], [6.305, 4.276, 5.912], [5.329, 0.082, 6.192], [9.273, 3.366, 11.28], [7.97, 1.132, 6.465], [10.423, 5.112, 7.697], [2.4, 8.66, 11.438], [8.648, -0.475, 20.726], [8.689, 6.401, 21.145], [7.233, 6.369, 24.949], [3.517, 5.056, 18.955], [8.546, 2.864, 21.144], [6.458, 1.765, 15.705], [6.113, 9.683, 21.33], [11.608, 7.895, 19.338], [9.995, 1.118, 23.187], [3.275, 8.115, 24.575], [5.862, -0.634, 23.476], [5.546, 3.313, 11.086], [11.109, 2.868, 23.476], [7.522, 4.672, 20.95], [7.274, 4.612, 22.993], [3.437, 3.051, 21.051], [6.119, 6.51, 21.289], [7.251, 6.468, 16.956], [9.675, 6.364, 25.002], [4.423, -0.635, 25.0], [4.746, 4.616, 23.188], [8.669, 4.763, 19.22], [1.982, 6.368, 24.947], [6.102, 2.914, 21.257], [7.233, 2.865, 24.951], [2.025, 8.114, 22.99], [4.423, 2.865, 25.003], [3.275, 4.615, 24.575], [9.674, -0.635, 25.0], [8.527, 8.114, 24.577], [9.008, 3.544, 16.779], [3.275, 1.113, 24.576], [10.819, 5.954, 17.253], [2.023, 4.616, 22.989], [8.199, 1.718, 18.775], [10.217, 6.325, 19.668], [11.384, 6.351, 21.349], [4.746, 1.117, 23.187], [9.997, 8.115, 23.186], [9.995, 4.616, 23.185], [10.301, 9.852, 15.732], [9.036, -0.44, 17.448], [4.218, 9.831, 18.071], [10.43, 1.441, 16.185], [9.674, 2.867, 25.003], [7.273, 1.107, 22.994], [7.782, 8.246, 17.426], [2.023, 1.107, 22.991], [8.442, 1.436, 16.729], [11.866, -0.504, 16.95], [8.526, 1.114, 24.578], [7.628, 8.225, 20.855], [2.371, 8.131, 20.893], [2.128, 4.548, 20.898], [4.77, 2.797, 19.61], [1.897, 1.431, 17.262], [5.86, 2.867, 23.48], [7.386, 1.167, 20.759], [4.423, 6.365, 25.001], [7.274, 8.113, 22.993], [11.472, 9.764, 21.257], [11.112, -0.634, 23.474], [8.526, 4.615, 24.578], [4.746, 8.116, 23.186], [1.983, 2.867, 24.945], [5.861, 6.367, 23.477], [7.233, -0.633, 24.949], [1.982, -0.634, 24.947], [11.328, 2.898, 21.346], [3.192, 5.382, 16.929], [6.28, 9.179, 16.372], [11.112, 6.366, 23.474], [3.412, 6.143, 21.309], [5.63, 0.931, 19.667], [10.262, 5.3, 14.88], [4.722, 6.156, 20.103], [3.547, 1.573, 16.048], [11.301, 8.411, 14.472], [9.972, 2.919, 19.621], [5.681, 3.048, 17.767], [4.575, 8.771, 16.761], [4.262, 7.037, 16.962], [2.158, 6.486, 15.428], [4.944, 2.552, 16.247], [10.332, 9.703, 19.323], [5.646, 8.33, 13.555], [2.181, 1.178, 20.771], [10.526, 4.366, 16.378], [4.417, 4.246, 15.905], [10.828, 6.866, 15.573], [11.175, 1.198, 19.05], [5.946, 4.863, 19.528], [5.005, 9.617, 19.708], [11.282, 4.61, 19.391], [6.458, -0.127, 14.386], [3.797, 9.288, 15.275], [8.483, 0.112, 15.002], [6.558, 8.665, 19.106], [3.474, -0.593, 20.662], [2.862, 8.032, 14.076], [4.214, 7.813, 19.724], [3.14, 1.911, 18.761], [8.955, 7.89, 19.114], [7.235, 4.608, 17.664], [1.573, 3.612, 16.737]]}, "run_times": ["melt and quench of 2 cells with the learned potential PET-MAD, 64 runs (177 atoms): 4,263 to 6,006 s each on 4 vCPUs (AMD EPYC).", "r²SCAN relaxation, 127 runs (177 atoms): 154 to 1,325 s each on 16 vCPUs (AMD EPYC, Intel Xeon).", "HSE06 single point, 4 runs (177 atoms): 616 to 988 s each on 16 vCPUs (AMD EPYC, Intel Xeon).", "r²SCAN relaxation (177 atoms): 655 s on 16 vCPUs (Intel Xeon)."]}